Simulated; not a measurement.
{"material": "amorphous SiO₂/largely crystalline HfO₂ with an oxide layer of 75% Dy and 25% Sm", "family": "dipole layers between amorphous silica and largely crystalline hafnia", "design": {"dopant": "Dy", "codopant": "Sm", "share": 25}, "added_cations_1e14_per_cm2": {"Dy": 5.44, "Sm": 1.81}, "method": "Learned potentials made this structure. NEP89 quenched the two films, and PET-MAD relaxed them, and then, with every mass set to 25 u, melted the middle of the stack at 5000 K, held it at 3200 K for 4.5 ps, cooled it to 1400 K in 9 ps and then to 100 K, and relaxed it. r²SCAN in our DFT code at 500 eV (PAW, Γ point, dipole correction) then relaxed it for up to 12 steps, towards 0.12 eV/Å. Atoms tagged 0 stayed where the potentials put them, and those tagged 2 moved as one body. The undoped stacks' and crystalline oxides' values were calculated beforehand in our DFT code, with the same PAW files. A threshold shift is the vacuum step of a blank, which is the same stack with a layer of HfO₂, less this stack's. The learned potential is poor for open 4f shells, so it melted Y in place of Dy, and only the DFT relaxation tells the two apart. There Dy is trivalent, with its 4f electrons held in the core, so their levels are left out of the gap. The learned potential is poor for open 4f shells, so it melted Y in place of Sm, and only the DFT relaxation tells the two apart. There Sm is trivalent, with its 4f electrons held in the core, so their levels are left out of the gap.", "check_against_measurements": "This method missed its check: for six elements, differences between mean shifts were 0.32 V off, where 0.25 was allowed and predicting no change gives 0.44. That supports a large change's direction, and not its size. The other quantities are unchecked. Measured with Dy alone, in other stacks: about −0.25 V from a 1 nm cap, of which an unknown share reached the interface (Van Elshocht et al., Journal of Vacuum Science and Technology B 27, 209, 2009). No measured shift was compared for Sm.", "limits": "There is no silicon channel, gate metal or fixed charge, and the layer was put at the interface by hand. The potentials have no explicit long-range electrostatics. PET-MAD's energies favour large dipoles more than r²SCAN's do, so it probably exaggerates differences between layers. The slab's free faces can set its gap. The melt's height is fixed by an assumed volume for each oxide, which the added thickness mostly repeats.", "note": "This is one small glass. Its step scatters from glass to glass by 0.6 to 1.2 V, depending on the layer, so only the mean of many is a prediction. A state's shares are as our DFT code divides it among the atoms, and another division would give other shares.", "caution": "Some of these results are doubtful; see the notes after them.", "zero_of_the_shifts": "The blank only adds HfO₂ to HfO₂, which should shift nothing, yet its vacuum step lies 0.26 ± 0.05 V from that of the stack with no layer, for an unknown cause. So the zero of these shifts is unsure by about that much, and those from the blank were mostly more negative than the measured ones.", "threshold_shift_of_all_cells_V": {"mean": -0.396, "standard_error": 0.062, "cells": 128, "mean_from_the_stack_with_no_layer": -0.131}, "r2SCAN": {"vacuum_step_hafnia_less_silica_eV": -0.853, "slab_gap_eV": 4.413, "highest_filled_state_shares": {"O": 0.95, "Si": 0.0, "Hf": 0.05, "Sm": 0.0, "Dy": 0.0}, "lowest_empty_state_shares": {"O": 0.54, "Si": 0.03, "Hf": 0.3, "Sm": 0.03, "Dy": 0.11}, "threshold_shift_V": -0.442, "largest_force_left_eV_per_angstrom": 0.064, "dopants": {"Dy": {"effective_coordination_number": 5.13, "oxygen_bond_angstrom": 2.258, "share_of_its_oxygens_on_Si": 0.32, "share_of_its_oxygens_on_Hf": 0.75}, "Sm": {"effective_coordination_number": 4.37, "oxygen_bond_angstrom": 2.274, "share_of_its_oxygens_on_Si": 0.6, "share_of_its_oxygens_on_Hf": 0.6}}, "Si_O_Si_bridges": 41, "oxygens_on_one_Si": 14, "O_O_bonds": 0}, "structure_from_the_learned_potentials": {"cell_angstrom": [10.5, 10.5, 29.0], "elements": "O O Si O O O O Si O O O Si O O O Si O Si Si O O O O O O O Si O Si Si O O O Si O O Si O Si O Si O O O O Si O O Si O Si O O O O Si O O Si O O Si Si O O Si Si O Si Si O O O O Hf O O O O O O O O O Hf Hf O Hf Hf O O Hf O Hf O O O Hf O Hf Hf O O O O O O Hf Hf O O O Hf Hf O O Hf O Hf O O Hf O O O Hf O O O O Hf Hf O Hf O O O Hf O O O O Hf Hf Sm Dy O O O O Sm O O Dy O Dy O Dy O O O O Dy Dy", "tags": "10001001100001100100101100100110101011111001100111110011100001001111001122121112221222121112211211212121222122111212121122221221111222112111212111111111111111111111", "positions_angstrom": [[6.24, 9.09, 9.86], [10.329, 9.98, 5.409], [3.38, 1.358, 6.112], [6.757, 5.049, 8.305], [0.837, 9.191, 9.868], [6.169, 8.656, 5.608], [4.841, 9.188, 7.791], [2.819, 7.864, 17.79], [2.176, 8.666, 12.197], [3.032, 5.545, 5.183], [8.821, 7.913, 5.484], [7.364, 7.682, 6.152], [7.902, 3.769, 6.336], [8.02, 7.517, 10.49], [3.462, 2.121, 10.519], [0.332, 0.782, 6.227], [10.494, 8.426, 7.517], [4.245, 2.085, 9.113], [10.331, 9.633, 8.606], [9.469, 2.91, 8.333], [9.14, 4.519, 10.508], [4.723, 3.605, 8.933], [4.642, 6.006, 9.678], [5.356, 0.9, 9.291], [10.488, 4.592, 6.628], [1.016, 7.548, 5.218], [10.162, 3.559, 9.667], [3.54, 8.05, 5.846], [9.413, 3.357, 6.772], [3.66, 5.953, 11.019], [10.355, 1.425, 13.235], [0.295, 0.471, 7.83], [0.156, 2.464, 10.724], [10.304, 8.426, 5.887], [2.116, 6.283, 10.765], [1.853, 0.997, 5.791], [2.097, 9.633, 10.878], [6.63, 8.136, 13.03], [3.567, 2.909, 11.974], [8.049, 3.401, 12.769], [0.866, 1.808, 12.062], [9.912, 2.078, 5.905], [6.963, 6.157, 5.848], [6.514, 4.38, 10.779], [0.831, 4.539, 9.089], [3.625, 4.202, 5.95], [1.872, 6.428, 7.349], [7.811, 7.248, 17.873], [7.612, 8.505, 9.237], [3.548, 9.612, 10.111], [5.662, 4.788, 9.455], [1.642, 0.532, 11.452], [3.558, 1.579, 7.719], [3.666, 2.724, 5.26], [4.737, 2.38, 12.956], [4.933, 9.832, 9.265], [2.484, 9.461, 17.468], [4.324, 0.111, 5.645], [2.386, 6.914, 5.865], [5.187, 4.408, 6.317], [7.48, 7.823, 7.751], [7.838, 7.496, 12.122], [4.714, 9.126, 6.189], [2.556, 3.998, 7.173], [9.12, 8.198, 12.85], [7.908, 4.451, 11.564], [2.898, 10.394, 16.082], [4.396, 6.955, 12.008], [6.7, 4.818, 6.694], [1.29, 4.928, 7.585], [8.055, 5.878, 12.421], [8.795, 9.633, 9.131], [6.366, 5.775, 23.752], [1.116, 8.529, 21.992], [5.93, 0.15, 16.357], [1.108, 5.802, 21.8], [9.37, 2.918, 15.704], [2.434, 7.187, 19.216], [6.385, 7.118, 19.871], [4.62, 8.531, 21.98], [4.619, 0.556, 21.795], [6.367, 0.525, 23.748], [10.073, 6.848, 18.846], [2.864, 5.777, 23.746], [9.869, 9.649, 22.289], [8.115, 1.812, 23.385], [1.123, 4.22, 18.257], [8.115, 7.061, 23.382], [9.838, 3.524, 17.53], [6.164, 1.833, 19.47], [1.773, 7.151, 16.73], [4.616, 1.814, 23.378], [4.615, 3.28, 21.989], [4.526, 0.618, 19.721], [3.037, 1.884, 19.241], [9.866, 8.214, 23.817], [0.758, 1.772, 17.461], [8.012, 0.59, 19.572], [6.364, 8.216, 23.804], [1.077, 5.65, 19.703], [4.616, 7.066, 23.373], [7.503, 10.168, 17.823], [6.364, 2.966, 23.813], [6.776, 4.52, 14.991], [1.112, 3.277, 21.989], [9.863, 5.772, 23.752], [8.122, 8.526, 21.992], [7.923, 8.748, 14.682], [9.861, 4.396, 22.282], [9.863, 2.964, 23.81], [6.554, 4.518, 20.02], [2.829, 4.683, 20.198], [8.108, 5.921, 19.6], [2.863, 4.397, 22.282], [9.756, 10.153, 19.991], [2.87, 8.216, 23.803], [1.997, 5.754, 15.288], [9.87, 0.524, 23.761], [6.614, 3.322, 18.196], [10.309, 5.41, 16.252], [2.864, 2.965, 23.809], [2.869, 9.648, 22.278], [8.122, 0.55, 21.804], [4.617, 5.801, 21.796], [3.819, 4.461, 11.647], [1.114, 1.812, 23.381], [2.871, 0.524, 23.746], [2.966, 9.856, 20.195], [8.223, 6.796, 15.322], [6.39, 9.8, 20.152], [2.486, 2.82, 17.493], [6.366, 4.397, 22.283], [8.113, 3.273, 21.989], [1.113, 7.063, 23.381], [8.628, 2.239, 18.588], [7.349, 0.256, 14.773], [8.114, 5.8, 21.8], [9.613, 7.216, 16.886], [8.148, 4.673, 17.895], [4.225, 9.847, 15.275], [1.112, 0.554, 21.8], [2.57, 4.024, 15.905], [6.373, 9.649, 22.278], [6.307, 8.524, 18.452], [4.229, 8.271, 13.498], [5.823, 6.121, 16.024], [6.241, 2.123, 16.51], [2.058, 2.784, 12.604], [9.573, 9.03, 15.844], [4.456, 7.464, 17.767], [10.191, 0.831, 15.269], [3.482, 1.32, 16.592], [6.365, 8.53, 16.012], [1.25, 0.386, 19.475], [1.613, 10.482, 15.177], [6.483, 2.57, 14.162], [3.831, 6.591, 14.886], [0.64, 7.114, 11.964], [0.744, 5.897, 13.731], [5.179, 4.665, 17.68], [4.952, 10.078, 18.046], [9.779, 4.688, 20.186], [8.951, 4.86, 14.506], [4.572, 5.831, 19.558]]}, "structure_after_r2SCAN": {"cell_angstrom": [10.5, 10.5, 29.0], "elements": "O O Si O O O O Si O O O Si O O O Si O Si Si O O O O O O O Si O Si Si O O O Si O O Si O Si O Si O O O O Si O O Si O Si O O O O Si O O Si O O Si Si O O Si Si O Si Si O O O O Hf O O O O O O O O O Hf Hf O Hf Hf O O Hf O Hf O O O Hf O Hf Hf O O O O O O Hf Hf O O O Hf Hf O O Hf O Hf O O Hf O O O Hf O O O O Hf Hf O Hf O O O Hf O O O O Hf Hf Sm Dy O O O O Sm O O Dy O Dy O Dy O O O O Dy Dy", "tags": "10001001100001100100101100100110101011111001100111110011100001001111001122121112221222121112211211212121222122111212121122221221111222112111212111111111111111111111", "positions_angstrom": [[6.252, 9.131, 9.843], [10.329, 9.98, 5.409], [3.38, 1.358, 6.112], [6.757, 5.049, 8.305], [0.818, 9.198, 9.855], [6.169, 8.656, 5.608], [4.841, 9.188, 7.791], [2.748, 8.133, 17.525], [2.118, 8.728, 12.131], [3.032, 5.545, 5.183], [8.821, 7.913, 5.484], [7.364, 7.682, 6.152], [7.902, 3.769, 6.336], [8.075, 7.549, 10.375], [3.405, 2.153, 10.476], [0.332, 0.782, 6.227], [10.494, 8.426, 7.517], [4.233, 2.098, 9.106], [10.331, 9.633, 8.606], [9.469, 2.91, 8.333], [9.088, 4.626, 10.373], [4.723, 3.605, 8.933], [4.571, 6.048, 9.508], [5.356, 0.927, 9.293], [10.488, 4.592, 6.628], [1.016, 7.548, 5.218], [10.135, 3.619, 9.634], [3.54, 8.05, 5.846], [9.413, 3.357, 6.772], [3.602, 6.06, 10.86], [10.254, 1.528, 13.11], [0.295, 0.471, 7.83], [0.12, 2.544, 10.687], [10.304, 8.426, 5.887], [2.086, 6.457, 10.566], [1.853, 0.997, 5.791], [2.075, 9.704, 10.834], [6.618, 8.27, 12.833], [3.502, 3.014, 11.89], [8.092, 3.536, 12.641], [0.826, 1.876, 12.002], [9.912, 2.078, 5.905], [6.963, 6.157, 5.848], [6.441, 4.532, 10.778], [0.834, 4.564, 9.083], [3.625, 4.202, 5.95], [1.872, 6.428, 7.349], [7.728, 7.508, 17.622], [7.614, 8.562, 9.186], [3.54, 9.672, 10.093], [5.615, 4.838, 9.412], [1.589, 0.597, 11.376], [3.558, 1.579, 7.719], [3.666, 2.724, 5.26], [4.71, 2.524, 12.83], [4.935, 9.861, 9.252], [2.426, 9.733, 17.235], [4.324, 0.111, 5.645], [2.386, 6.914, 5.865], [5.187, 4.408, 6.317], [7.48, 7.823, 7.751], [7.845, 7.614, 11.991], [4.714, 9.126, 6.189], [2.556, 3.998, 7.173], [9.105, 8.368, 12.686], [7.889, 4.587, 11.459], [2.821, 10.673, 15.843], [4.395, 7.034, 11.826], [6.7, 4.818, 6.694], [1.29, 4.928, 7.585], [8.075, 6.011, 12.306], [8.784, 9.696, 9.083], [6.286, 6.03, 23.442], [1.035, 8.784, 21.681], [5.915, 0.376, 16.092], [1.027, 6.057, 21.49], [9.252, 3.198, 15.538], [2.356, 7.442, 18.942], [6.288, 7.374, 19.608], [4.539, 8.786, 21.67], [4.538, 0.811, 21.485], [6.286, 0.78, 23.437], [9.978, 7.119, 18.618], [2.783, 6.032, 23.436], [9.788, 9.904, 21.979], [8.034, 2.067, 23.074], [1.058, 4.541, 17.973], [8.034, 7.316, 23.072], [9.763, 3.802, 17.346], [6.084, 2.088, 19.212], [1.708, 7.431, 16.462], [4.535, 2.069, 23.068], [4.534, 3.535, 21.679], [4.452, 0.867, 19.428], [2.976, 2.144, 19.017], [9.785, 8.469, 23.506], [0.672, 2.078, 17.304], [7.931, 0.837, 19.291], [6.283, 8.472, 23.493], [1.004, 5.929, 19.424], [4.535, 7.321, 23.063], [7.45, 10.397, 17.544], [6.283, 3.222, 23.503], [6.714, 4.749, 14.732], [1.031, 3.532, 21.678], [9.782, 6.027, 23.442], [8.041, 8.781, 21.681], [7.882, 8.951, 14.46], [9.78, 4.651, 21.972], [9.782, 3.22, 23.499], [6.462, 4.78, 19.725], [2.752, 4.919, 19.882], [8.013, 6.186, 19.316], [2.782, 4.652, 21.972], [9.678, 10.41, 19.698], [2.789, 8.471, 23.493], [1.914, 5.976, 15.06], [9.789, 0.779, 23.451], [6.543, 3.56, 17.936], [10.29, 5.656, 16.026], [2.783, 3.221, 23.499], [2.788, 9.904, 21.968], [8.041, 0.806, 21.494], [4.536, 6.056, 21.486], [3.672, 4.562, 11.494], [1.034, 2.068, 23.071], [2.79, 0.78, 23.435], [2.901, 10.099, 19.892], [8.172, 7.008, 15.114], [6.314, 10.049, 19.855], [2.442, 3.149, 17.315], [6.285, 4.653, 21.973], [8.032, 3.528, 21.679], [1.032, 7.318, 23.07], [8.509, 2.499, 18.32], [7.376, 0.47, 14.559], [8.033, 6.056, 21.49], [9.55, 7.44, 16.652], [8.042, 4.952, 17.6], [4.182, 10.176, 15.072], [1.031, 0.809, 21.49], [2.505, 4.274, 15.668], [6.292, 9.904, 21.968], [6.22, 8.759, 18.181], [4.2, 8.486, 13.312], [5.773, 6.326, 15.777], [6.162, 2.352, 16.254], [2.018, 2.84, 12.553], [9.498, 9.222, 15.667], [4.377, 7.723, 17.506], [10.06, 1.027, 15.198], [3.278, 1.626, 16.365], [6.276, 8.745, 15.714], [1.182, 0.634, 19.172], [1.545, 10.641, 14.926], [6.487, 2.771, 13.978], [3.779, 6.782, 14.704], [0.556, 7.238, 11.738], [0.669, 6.046, 13.49], [5.071, 4.877, 17.404], [4.891, 10.346, 17.751], [9.697, 4.911, 19.855], [8.923, 5.064, 14.33], [4.489, 6.075, 19.256]]}, "notes_on_the_results": {"known_limit": "Where our DFT code holds a lanthanide's 4f shell in the core, it uses pslibrary's PAW files with an added f projector. That projector was set by agreement with VASP, so a repeat in VASP isn't wholly independent. "}, "run_times": ["melt and quench of 2 cells with the learned potential PET-MAD, 64 runs (164 atoms): 2,102 to 5,793 s each on 4 vCPUs (AMD EPYC, Intel Xeon).", "r²SCAN relaxation in our DFT code, 128 runs (164 atoms): 162 to 1,256 s each on 16 vCPUs (AMD EPYC, Intel Xeon).", "HSE06 single point in our DFT code, 4 runs (164 atoms): 432 to 1,277 s each on 16 vCPUs (AMD EPYC, Intel Xeon)."]}